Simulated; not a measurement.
{"formula": "SrAs2O6", "space_group": "P6_3/mcm", "property": "infrared spectrum", "method": {"name": "r²SCAN, from the harmonic vibrations at Γ and the Born charges", "program": "dft", "known_error": "In our tests of r²SCAN on 200 measured infrared and Raman lines of 41 crystals, half of the frequencies were within 1.6% and nine in ten within 7%, soft ones worst, but no intensity was compared with a measurement."}, "notes": ["Only a few kinds of bond are examined in naming a mode's motion, so it may also stretch others.", "The lines are at their harmonic, transverse frequencies. Stability away from Γ wasn't calculated. Intensities are areas, averaged over directions and for a mole of the formula as it's written. A relative one has the largest as 100, and is null where symmetry forbids the line. Brackets give the direction of the field that is absorbed. Only the main shares of the kinetic energy are given.", "The remaining notes are on the crystal's structure and ground state.", "The gap in r²SCAN is typically 20 to 30% too narrow, by our tests."], "values": {"infrared_active_lines": 7, "strongest_line_cm-1": 533, "its_intensity_km_per_mol": 2593, "total_intensity_km_per_mol": 5652, "highest_polar_longitudinal_frequency_cm-1": 780, "lines": [{"frequency_cm-1": 66, "symmetry": "E2u", "relative_intensity": null, "raman_active": false, "kinetic_energy": "As 60%, O 40%"}, {"frequency_cm-1": 118, "symmetry": "E2g", "relative_intensity": null, "raman_active": true, "kinetic_energy": "Sr 99%"}, {"frequency_cm-1": 122, "symmetry": "B1u", "relative_intensity": null, "raman_active": false, "kinetic_energy": "As 60%, O 40%"}, {"frequency_cm-1": 139, "symmetry": "E1u (⊥ c)", "relative_intensity": 6, "raman_active": false, "kinetic_energy": "Sr 73%, As 16%"}, {"frequency_cm-1": 168, "symmetry": "A2u (∥ c)", "relative_intensity": 7, "raman_active": false, "kinetic_energy": "Sr 65%, O 26%"}, {"frequency_cm-1": 208, "symmetry": "B2g", "relative_intensity": null, "raman_active": false, "kinetic_energy": "Sr 98%"}, {"frequency_cm-1": 212, "symmetry": "B1g", "relative_intensity": null, "raman_active": false, "kinetic_energy": "As 97%"}, {"frequency_cm-1": 214, "symmetry": "A2g", "relative_intensity": null, "raman_active": false, "kinetic_energy": "As 97%"}, {"frequency_cm-1": 252, "symmetry": "E1g", "relative_intensity": null, "raman_active": true, "kinetic_energy": "O 100%"}, {"frequency_cm-1": 259, "symmetry": "E2g", "relative_intensity": null, "raman_active": true, "kinetic_energy": "O 100%"}, {"frequency_cm-1": 330, "symmetry": "B1u", "relative_intensity": null, "raman_active": false, "kinetic_energy": "O 93%"}, {"frequency_cm-1": 332, "symmetry": "A2u (∥ c)", "relative_intensity": 1, "raman_active": false, "kinetic_energy": "O 85%"}, {"frequency_cm-1": 352, "symmetry": "E2u", "relative_intensity": null, "raman_active": false, "kinetic_energy": "O 77%, As 23%"}, {"frequency_cm-1": 355, "symmetry": "B2g", "relative_intensity": null, "raman_active": false, "kinetic_energy": "O 99%"}, {"frequency_cm-1": 357, "symmetry": "E1u (⊥ c)", "relative_intensity": 67, "raman_active": false, "kinetic_energy": "O 76%, As 24%"}, {"frequency_cm-1": 362, "symmetry": "A1g", "relative_intensity": null, "raman_active": true, "kinetic_energy": "O 100%"}, {"frequency_cm-1": 408, "symmetry": "E1g", "relative_intensity": null, "raman_active": true, "kinetic_energy": "As 94%"}, {"frequency_cm-1": 410, "symmetry": "E2g", "relative_intensity": null, "raman_active": true, "kinetic_energy": "As 93%"}, {"frequency_cm-1": 502, "symmetry": "E1g", "relative_intensity": null, "raman_active": true, "kinetic_energy": "O 96%", "motion": "stretches As–O"}, {"frequency_cm-1": 509, "symmetry": "E2g", "relative_intensity": null, "raman_active": true, "kinetic_energy": "O 95%", "motion": "stretches As–O"}, {"frequency_cm-1": 522, "symmetry": "E2u", "relative_intensity": null, "raman_active": false, "kinetic_energy": "O 84%, As 16%", "motion": "stretches As–O"}, {"frequency_cm-1": 533, "symmetry": "E1u (⊥ c)", "relative_intensity": 100, "raman_active": false, "kinetic_energy": "O 85%", "motion": "stretches As–O"}, {"frequency_cm-1": 596, "symmetry": "E2u", "relative_intensity": null, "raman_active": false, "kinetic_energy": "O 100%", "motion": "stretches As–O"}, {"frequency_cm-1": 597, "symmetry": "E1u (⊥ c)", "relative_intensity": 0, "raman_active": false, "kinetic_energy": "O 100%", "motion": "stretches As–O"}, {"frequency_cm-1": 643, "symmetry": "B1g", "relative_intensity": null, "raman_active": false, "kinetic_energy": "O 97%", "motion": "stretches As–O"}, {"frequency_cm-1": 645, "symmetry": "A2g", "relative_intensity": null, "raman_active": false, "kinetic_energy": "O 97%", "motion": "stretches As–O"}, {"frequency_cm-1": 670, "symmetry": "A2u (∥ c)", "relative_intensity": 38, "raman_active": false, "kinetic_energy": "O 61%, As 39%", "motion": "stretches As–O"}, {"frequency_cm-1": 697, "symmetry": "A1u", "relative_intensity": null, "raman_active": false, "kinetic_energy": "O 100%", "motion": "stretches As–O"}, {"frequency_cm-1": 698, "symmetry": "B2u", "relative_intensity": null, "raman_active": false, "kinetic_energy": "O 100%", "motion": "stretches As–O"}, {"frequency_cm-1": 746, "symmetry": "A1g", "relative_intensity": null, "raman_active": true, "kinetic_energy": "O 100%", "motion": "stretches As–O"}, {"frequency_cm-1": 748, "symmetry": "B2g", "relative_intensity": null, "raman_active": false, "kinetic_energy": "O 99%", "motion": "stretches As–O"}, {"frequency_cm-1": 753, "symmetry": "E1g", "relative_intensity": null, "raman_active": true, "kinetic_energy": "O 98%", "motion": "stretches As–O"}, {"frequency_cm-1": 755, "symmetry": "E2g", "relative_intensity": null, "raman_active": true, "kinetic_energy": "O 98%", "motion": "stretches As–O"}, {"frequency_cm-1": 779, "symmetry": "B1u", "relative_intensity": null, "raman_active": false, "kinetic_energy": "O 67%, As 33%", "motion": "stretches As–O"}]}, "structure": {"cell": {"a": 4.868, "c": 10.926}, "sites": [["Sr", "2a", 0, 0, 0.25], ["As", "4d", "1/3", "2/3", 0], ["O", "12k", 0.3826, 0, 0.0949]], "relaxed_in": "r²SCAN", "starting_structure": "a calculated one from the Materials Project"}, "ground_state": {"method": "r²SCAN", "program": "dft", "energy_above_hull_meV_per_atom": 0, "magnetic_order": "none"}, "notes_on_the_results": {"notes": ["By symmetry, the optical modes are 2A1g + 4E1g + 5E2g, seen in Raman spectra alone; 3A2u + 4E1u, seen in infrared spectra alone; and A1u + 2A2g + 2B1g + 3B1u + 3B2g + B2u + 4E2u, seen in neither.", "The Born charges, as means over directions and each element's atoms, are 2.64 for Sr, 4.18 for As and −1.83 for O. A line's dipole needn't follow from the mean Born charges, since their principal values run from 2.30 to 3.33 for Sr, from 2.77 to 4.88 for As and from −2.43 to −1.18 for O."]}, "run_times": {"this_property": ["r²SCAN DFPT Γ-point phonons, permittivity and Born charges with their ground state (18 atoms, 75 k-points, further k-points of its own for the field's response): 24 s on 16 vCPUs (Intel Xeon)."]}}